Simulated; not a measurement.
{"formula": "Ba2Pd6GaSn", "space_group": "C2/m", "property": "plasma frequency and Fermi velocity", "method": {"name": "r²SCAN", "program": "The DFT code and BoltzTraP2 26.3.1", "known_error": "In our tests on 28 metals, its plasma frequencies missed the measured ones by 13% in the median and were mostly too high, most of all in the magnets Fe and FeSn, at 1.7 and 2.6 times the measured."}, "notes": ["BoltzTraP2 interpolated the bands from 694 irreducible k-points. The sums over the Fermi surface are at 300 K, without spin–orbit coupling. The plasma frequency is Drude's, unscreened. All electrons are taken to have one mean free path λ, which isn't calculated. Correlations that make electrons heavier are left out."], "values": {"plasma_frequency_eV": 3.03, "rms_fermi_velocity_1e5_m_per_s": 4.67, "resistivity_times_mean_free_path_1e-16_ohm_m2": 27.6, "lowest_plasma_frequency_eV": 2.65, "highest_plasma_frequency_eV": 3.31, "resistivity_times_mean_free_path_along_best_axis_1e-16_ohm_m2": 23.8, "resistivity_times_mean_free_path_along_worst_axis_1e-16_ohm_m2": 33.4}, "structure": {"cell": {"a": 12.45, "b": 5.736, "c": 8.521, "beta": 131.06}, "sites": [["Ba", "4i", 0.2555, 0, 0.7073], ["Pd", "4i", 0.2466, 0, 0.1124], ["Pd", "8j", 0.0273, 0.2443, 0.782], ["Ga", "2a", 0, 0, 0], ["Sn", "2d", 0, 0.5, 0.5]], "relaxed_in": "r²SCAN", "starting_structure": "a calculated one from the Alexandria database"}, "ground_state": {"method": "r²SCAN", "program": "dft", "energy_above_hull_meV_per_atom": 45, "magnetic_order": "none"}, "notes_on_the_results": {"notes": ["The plasma frequency is 3.31 eV at 7° from the normal to the ab plane, 3.09 along b and 2.65 at 7° from a, with a root mean square of 3.03. On their own k-mesh, these sums have 0.37 states per eV and atom at the Fermi level.", "The resistivity times λ is 23.8 × 10⁻¹⁶ Ω m² at 6° from the normal to the ab plane, 27.1 along b and 33.4 at 6° from a, with a harmonic mean of 27.6."]}, "run_times": {"this_property": ["r²SCAN single point with band energies, 5 runs (10 atoms, 200 k-points): from 14 s (bands at 95 k-points) to 27 s (bands at 694 k-points) on 16 vCPUs (AMD EPYC), summing to 1.9 min.", "BoltzTraP2, band interpolation and Boltzmann transport, 3 runs (10 atoms): from 3 s (4 bands, 280 irreducible k-points) to 5 s (3 bands, 694 irreducible k-points) on 4 vCPUs (AMD EPYC), summing to 12 s.", "Together these used 31 vCPU-minutes."]}}